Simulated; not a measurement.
{"material": "amorphous SiO₂/largely crystalline HfO₂ with an oxide layer of 75% In and 25% V", "family": "dipole layers between amorphous silica and largely crystalline hafnia", "design": {"dopant": "In", "codopant": "V", "share": 25}, "added_cations_1e14_per_cm2": {"In": 5.44, "V": 1.81}, "method": "Learned potentials made this structure. NEP89 quenched the two films, and PET-MAD relaxed them, and then, with every mass set to 25 u, melted the middle of the stack at 5000 K, held it at 3200 K for 4.5 ps, cooled it to 1400 K in 9 ps and then to 100 K, and relaxed it. r²SCAN at 500 eV (PAW, Γ point, dipole correction) then relaxed it for up to 12 steps, towards 0.12 eV/Å. Atoms tagged 0 stayed where the potentials put them, and those tagged 2 moved as one body. The undoped stacks' and crystalline oxides' values were calculated beforehand in the DFT code, with the same PAW files. A threshold shift is the vacuum step of a blank, which is the same stack with a layer of HfO₂, less this stack's.", "check_against_measurements": "This method missed its check: for six elements, differences between mean shifts were 0.32 V off, where 0.25 was allowed and predicting no change gives 0.44. That supports a large change's direction, and not its size. The other quantities are unchecked. No measured shift was compared for In. No measured shift was compared for V.", "limits": "There is no silicon channel, gate metal or fixed charge, and the layer was put at the interface by hand. The potentials have no explicit long-range electrostatics. PET-MAD's energies favour large dipoles more than r²SCAN's do, so it probably exaggerates differences between layers. The slab's free faces can set its gap. The melt's height is fixed by an assumed volume for each oxide, which the added thickness mostly repeats.", "note": "This is one small glass. Its step scatters from glass to glass by 0.6 to 1.2 V, depending on the layer, so only the mean of many is a prediction. A state's shares are as the DFT code divides it among the atoms, and another division would give other shares.", "zero_of_the_shifts": "The blank only adds HfO₂ to HfO₂, which should shift nothing, yet its vacuum step lies 0.26 ± 0.05 V from that of the stack with no layer, for an unknown cause. So the zero of these shifts is unsure by about that much, and those from the blank were mostly more negative than the measured ones. This layer's mean shift is negative from the blank and positive from the stack with no layer, so the calculation doesn't show which way it moves a threshold.", "threshold_shift_of_all_cells_V": {"mean": -0.093, "standard_error": 0.066, "cells": 123, "mean_from_the_stack_with_no_layer": 0.174}, "r2SCAN": {"vacuum_step_hafnia_less_silica_eV": -0.392, "slab_gap_eV": 2.04, "highest_filled_state_shares": {"O": 0.95, "Si": 0.0, "Hf": 0.04, "V": 0.0, "In": 0.01}, "lowest_empty_state_shares": {"O": 0.26, "Si": 0.0, "Hf": 0.03, "V": 0.67, "In": 0.04}, "threshold_shift_V": -1.462, "largest_force_left_eV_per_angstrom": 0.531, "dopants": {"In": {"effective_coordination_number": 4.52, "oxygen_bond_angstrom": 2.091, "share_of_its_oxygens_on_Si": 0.36, "share_of_its_oxygens_on_Hf": 0.68}, "V": {"effective_coordination_number": 3.93, "oxygen_bond_angstrom": 1.735, "share_of_its_oxygens_on_Si": 0.22, "share_of_its_oxygens_on_Hf": 0.67}}, "Si_O_Si_bridges": 41, "oxygens_on_one_Si": 14, "O_O_bonds": 0}, "structure_from_the_learned_potentials": {"cell_angstrom": [10.5, 10.5, 29.0], "elements": "O O O O O O O O O O Si O O Si O Si O Si Si Si O O Si O Si Si O O O O O O O O O Si Si Si Si O O O O Si Si Si Si O O O O O O Si O Si Si Si O Si Si O O O Si O O O O O O O Hf O O Hf O O O Hf Hf O Hf O Hf Hf Hf Hf O Hf O O Hf O O O Hf Hf Hf O O O O O O O O O O O O Hf Hf O Hf Hf O O O Hf O O Hf O O O O O Hf O O O O O O Hf O O Hf O O O O Hf V O O O In In In O V O O In In O O O O O O O O In", "tags": "0000001010011001100101110011100000010111111100110101001010111010101111111112112222111122112121221122222111122212112212111111212121221221221122221111111111111111111111", "positions_angstrom": [[5.554, 1.892, 6.128], [6.562, 4.452, 5.619], [10.26, 9.547, 7.565], [0.335, 1.472, 8.684], [4.855, 10.169, 7.492], [3.696, 0.195, 5.151], [7.882, 8.061, 10.929], [0.95, 10.071, 5.238], [2.014, 0.979, 11.788], [6.982, 8.707, 7.593], [5.445, 3.518, 6.422], [3.76, 7.139, 13.164], [4.652, 1.021, 11.085], [2.313, 3.588, 6.055], [0.058, 5.784, 7.83], [3.296, 7.219, 9.214], [3.269, 3.275, 11.553], [0.138, 5.9, 6.216], [1.889, 1.726, 8.287], [5.138, 6.493, 13.778], [4.656, 7.613, 8.397], [1.773, 7.723, 8.762], [3.652, 8.389, 12.156], [7.803, 3.738, 9.83], [2.177, 0.62, 5.611], [10.296, 10.442, 8.893], [8.451, 5.506, 11.622], [10.212, 4.769, 15.388], [6.109, 4.123, 11.762], [8.821, 9.131, 5.534], [3.919, 3.954, 5.964], [5.776, 3.847, 8.012], [0.394, 7.495, 5.866], [2.238, 0.575, 7.22], [6.264, 9.827, 5.352], [5.572, 0.368, 12.259], [7.304, 8.705, 5.979], [3.22, 1.799, 11.01], [1.127, 6.195, 9.015], [10.164, 7.104, 12.668], [8.309, 3.184, 12.756], [6.525, 5.965, 9.924], [3.69, 7.829, 10.659], [10.236, 5.73, 11.892], [7.601, 5.665, 6.062], [6.919, 4.729, 8.816], [7.051, 0.998, 16.277], [4.793, 9.437, 12.56], [7.612, 5.646, 7.684], [2.727, 5.655, 9.154], [9.173, 5.46, 5.615], [10.323, 10.035, 12.508], [2.057, 3.175, 7.603], [10.387, 9.056, 6.022], [0.806, 9.858, 10.054], [5.102, 0.3, 6.008], [7.185, 6.64, 11.261], [5.566, 8.991, 8.358], [0.31, 5.918, 10.38], [1.139, 10.156, 11.601], [7.636, 3.915, 11.486], [7.103, 7.134, 5.525], [6.298, 6.769, 12.642], [1.957, 2.213, 5.189], [7.564, 9.617, 10.485], [1.336, 4.87, 5.705], [6.093, 9.505, 9.773], [7.128, 0.027, 11.773], [0.325, 4.499, 12.688], [8.784, 10.282, 9.611], [2.921, 1.637, 9.452], [5.564, 1.414, 13.446], [8.163, 3.25, 18.411], [8.401, 1.882, 20.088], [7.371, 5.08, 15.422], [1.394, 7.241, 22.316], [7.964, 2.522, 16.442], [2.695, 10.392, 15.707], [8.394, 5.875, 23.792], [10.144, 4.576, 23.421], [4.896, 1.992, 22.319], [4.896, 5.872, 23.788], [10.219, 8.29, 19.766], [5.19, 9.838, 19.411], [1.323, 9.469, 16.817], [1.62, 3.179, 18.318], [6.642, 9.825, 23.418], [6.647, 4.579, 23.419], [1.347, 5.236, 18.157], [6.996, 0.269, 19.472], [6.642, 8.352, 22.026], [3.266, 4.114, 19.407], [1.393, 1.99, 22.32], [1.386, 7.099, 20.226], [1.393, 8.681, 23.841], [8.392, 0.623, 23.796], [3.5, 1.622, 15.931], [10.288, 0.904, 19.603], [10.142, 9.826, 23.419], [3.145, 3.102, 22.035], [10.144, 3.102, 22.033], [8.391, 8.682, 23.838], [4.897, 3.432, 23.846], [6.565, 1.985, 18.474], [1.588, 1.86, 20.09], [4.536, 3.96, 16.799], [5.464, 1.316, 16.196], [4.89, 0.623, 23.791], [10.144, 8.352, 22.029], [3.144, 8.353, 22.029], [7.38, 10.442, 17.482], [8.393, 7.24, 22.314], [3.112, 0.264, 19.68], [4.696, 1.762, 20.256], [4.893, 7.241, 22.314], [3.145, 4.576, 23.421], [1.122, 9.813, 20.042], [1.395, 5.871, 23.79], [4.846, 4.946, 14.19], [2.931, 6.055, 19.543], [2.958, 9.237, 18.216], [8.865, 9.859, 19.663], [4.895, 3.042, 18.746], [0.14, 7.922, 17.891], [8.395, 3.433, 23.846], [0.478, 0.465, 17.783], [10.141, 5.823, 21.834], [10.143, 2.894, 18.6], [8.394, 1.99, 22.321], [1.809, 2.83, 16.431], [1.393, 3.43, 23.849], [3.136, 0.574, 21.835], [8.504, 7.218, 20.192], [3.144, 5.825, 21.835], [10.14, 0.574, 21.836], [0.32, 6.216, 16.715], [4.893, 8.68, 23.842], [6.641, 0.574, 21.835], [8.732, 3.568, 14.717], [4.753, 6.99, 20.023], [1.391, 0.622, 23.793], [6.646, 5.824, 21.831], [6.647, 3.103, 22.032], [3.142, 9.828, 23.419], [7.748, 6.23, 16.622], [8.712, 5.267, 17.735], [3.334, 1.694, 18.118], [0.004, 9.59, 15.25], [4.728, 3.242, 12.993], [1.361, 3.638, 14.349], [4.806, 8.272, 18.063], [10.215, 2.28, 14.506], [4.095, 5.455, 16.061], [2.578, 5.248, 15.472], [3.778, 6.435, 17.598], [0.7, 8.227, 13.902], [9.47, 0.428, 14.135], [2.095, 8.953, 12.339], [1.428, 7.508, 15.711], [8.92, 7.174, 15.974], [5.168, 6.956, 15.365], [3.133, 2.616, 14.248], [6.52, 4.351, 19.091], [7.633, 0.5, 14.87], [6.599, 7.138, 17.717], [6.759, 6.279, 19.705]]}, "structure_after_r2SCAN": {"cell_angstrom": [10.5, 10.5, 29.0], "elements": "O O O O O O O O O O Si O O Si O Si O Si Si Si O O Si O Si Si O O O O O O O O O Si Si Si Si O O O O Si Si Si Si O O O O O O Si O Si Si Si O Si Si O O O Si O O O O O O O Hf O O Hf O O O Hf Hf O Hf O Hf Hf Hf Hf O Hf O O Hf O O O Hf Hf Hf O O O O O O O O O O O O Hf Hf O Hf Hf O O O Hf O O Hf O O O O O Hf O O O O O O Hf O O Hf O O O O Hf V O O O In In In O V O O In In O O O O O O O O In", "tags": "0000001010011001100101110011100000010111111100110101001010111010101111111112112222111122112121221122222111122212112212111111212121221221221122221111111111111111111111", "positions_angstrom": [[5.554, 1.892, 6.128], [6.562, 4.452, 5.619], [10.26, 9.547, 7.565], [0.335, 1.472, 8.684], [4.855, 10.169, 7.492], [3.696, 0.195, 5.151], [7.949, 8.1, 10.773], [0.95, 10.071, 5.238], [2.052, 0.902, 11.787], [6.982, 8.707, 7.593], [5.445, 3.518, 6.422], [3.896, 7.092, 13.116], [4.706, 1.239, 11.267], [2.313, 3.588, 6.055], [0.058, 5.784, 7.83], [3.306, 7.176, 9.2], [3.172, 3.338, 11.522], [0.138, 5.9, 6.216], [1.889, 1.726, 8.287], [5.333, 6.551, 13.659], [4.656, 7.613, 8.397], [1.766, 7.686, 8.812], [3.646, 8.332, 12.128], [7.92, 3.743, 9.688], [2.177, 0.62, 5.611], [10.296, 10.442, 8.893], [8.487, 5.512, 11.49], [10.837, 4.574, 15.38], [6.22, 4.05, 11.542], [8.821, 9.131, 5.534], [3.919, 3.954, 5.964], [5.776, 3.847, 8.012], [0.394, 7.495, 5.866], [2.238, 0.575, 7.22], [6.264, 9.827, 5.352], [5.573, 0.338, 12.344], [7.304, 8.705, 5.979], [3.171, 1.83, 11.035], [1.161, 6.139, 8.998], [10.174, 7.17, 12.484], [8.448, 3.09, 12.526], [6.525, 5.968, 9.88], [3.72, 7.73, 10.648], [10.209, 5.735, 11.836], [7.601, 5.665, 6.062], [6.919, 4.729, 8.816], [7.669, 1.062, 16.384], [4.762, 9.429, 12.462], [7.612, 5.646, 7.684], [2.763, 5.609, 9.064], [9.173, 5.46, 5.615], [10.325, 9.985, 12.503], [2.057, 3.175, 7.603], [10.387, 9.056, 6.022], [0.791, 9.842, 10.047], [5.102, 0.3, 6.008], [7.268, 6.687, 11.133], [5.566, 8.991, 8.358], [0.414, 5.746, 10.377], [1.14, 10.083, 11.611], [7.766, 3.874, 11.329], [7.103, 7.134, 5.525], [6.443, 6.855, 12.51], [1.957, 2.213, 5.189], [7.562, 9.674, 10.461], [1.336, 4.87, 5.705], [6.077, 9.551, 9.762], [7.099, 0.026, 11.781], [0.121, 4.566, 12.842], [8.766, 10.363, 9.588], [2.931, 1.596, 9.465], [5.558, 1.245, 13.67], [9.11, 3.144, 18.2], [9.254, 1.683, 19.885], [8.025, 5.049, 15.225], [2.293, 7.009, 22.054], [8.792, 2.504, 16.278], [3.403, 10.226, 15.375], [9.293, 5.643, 23.53], [11.043, 4.344, 23.158], [5.795, 1.76, 22.057], [5.795, 5.64, 23.526], [11.095, 8.095, 19.538], [5.985, 9.576, 19.274], [2.106, 9.287, 16.565], [2.514, 2.961, 18.147], [7.541, 9.593, 23.156], [7.546, 4.347, 23.157], [2.179, 5.01, 18.072], [7.803, 0.042, 19.314], [7.542, 8.12, 21.764], [4.253, 3.865, 19.078], [2.292, 1.758, 22.058], [2.286, 6.919, 19.981], [2.292, 8.449, 23.579], [9.291, 0.391, 23.533], [4.195, 1.442, 15.562], [11.126, 0.717, 19.378], [11.041, 9.594, 23.157], [4.044, 2.87, 21.772], [11.043, 2.87, 21.77], [9.29, 8.45, 23.576], [5.796, 3.2, 23.583], [7.63, 1.733, 18.158], [2.462, 1.65, 19.871], [5.156, 3.973, 16.55], [6.104, 1.643, 16.352], [5.79, 0.391, 23.529], [11.043, 8.12, 21.767], [4.043, 8.121, 21.767], [7.802, 10.123, 17.234], [9.292, 7.008, 22.051], [3.976, 0.046, 19.411], [5.694, 1.531, 19.908], [5.792, 7.008, 22.052], [4.044, 4.344, 23.159], [1.988, 9.616, 19.771], [2.294, 5.639, 23.527], [5.158, 4.975, 14.019], [3.819, 5.785, 19.372], [3.809, 9.122, 17.88], [9.679, 9.664, 19.388], [5.788, 2.706, 18.273], [1.019, 7.698, 17.678], [9.294, 3.201, 23.583], [1.243, 0.256, 17.566], [11.04, 5.591, 21.571], [11.037, 2.72, 18.454], [9.293, 1.758, 22.058], [2.524, 2.549, 16.247], [2.292, 3.198, 23.586], [4.036, 0.342, 21.572], [9.37, 6.995, 19.926], [4.043, 5.593, 21.572], [11.039, 0.342, 21.573], [1.227, 5.987, 16.558], [5.793, 8.448, 23.58], [7.54, 0.342, 21.572], [9.3, 3.578, 14.336], [5.642, 6.75, 19.769], [2.29, 0.39, 23.531], [7.545, 5.592, 21.569], [7.546, 2.871, 21.769], [4.042, 9.596, 23.157], [8.627, 6.112, 16.411], [9.574, 5.188, 17.565], [4.093, 1.448, 17.851], [0.531, 9.55, 15.22], [4.896, 3.246, 12.763], [1.792, 3.482, 14.362], [5.665, 8.15, 17.754], [10.667, 2.187, 14.155], [4.598, 5.41, 15.91], [2.982, 5.132, 15.516], [4.468, 6.368, 17.43], [0.698, 8.018, 13.942], [9.829, 0.346, 14.3], [2.099, 8.862, 12.284], [2.045, 7.437, 15.389], [9.779, 7.061, 15.67], [5.524, 7.018, 15.206], [3.495, 2.542, 14.021], [7.337, 4.121, 18.739], [7.954, 0.646, 14.826], [7.419, 6.951, 17.406], [7.614, 6.036, 19.436]]}, "run_times": ["melt and quench of 2 cells with the learned potential PET-MAD, 64 runs (166 atoms): 2,128 to 5,548 s each on 4 vCPUs (AMD EPYC, Intel Xeon).", "r²SCAN relaxation, 127 runs (166 atoms): 118 to 1,987 s each on 16 vCPUs (AMD EPYC, Intel Xeon).", "HSE06 single point, 4 runs (166 atoms): 522 to 996 s each on 16 vCPUs (AMD EPYC, Intel Xeon)."]}